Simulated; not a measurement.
{"step": "Ru(acac)2(CO)2* → Ru(CH3C(O)CHC(CH2)O)(acac)(CO)2* + H*", "covered_by": "H*, 12 in the cell, or 7.5 a nm²", "abbreviations": {"acac": "acetylacetonate, C5H7O2"}, "face": "Ru(0001)", "about": "Part of a network of reactions for the thermal atomic layer deposition of Ru on itself. The slab was cut from the crystal at rev-vdW-DF2's lattice (a = 2.711, c = 4.276 Å), and is 6.4 Å thick, with its lowest 50% of atoms held. In rev-vdW-DF2's tests of this slab with Cl, CO and an adatom, a finer k-mesh than the energies' moved an energy of adsorption by up to 0.01 eV (0.5%), a wider cell (where the site was the same) by 0.01 eV (0.6%), and more held layers by 0.07 eV (3.3%), where the percentages are of those energies' mean size.", "method": "Plane-wave PAW DFT in our DFT code. rev-vdW-DF2 made the structures and vibrations, from starts that learned potentials proposed, and r²SCAN+rVV10, optB88-vdW and RPBE are single points on those structures. optB88-vdW is close kin to rev-vdW-DF2, so their agreement shows little. RPBE has no dispersion, so it binds large fragments too weakly, to the slab and to each other. A star marks what is adsorbed. Energies are electronic, with no zero-point energy unless they say so. PET-MAD ran with D3 dispersion. The slab is Ru100, with its lowest 50 atoms held, in a cell of 1.59 nm² by 27.5 Å, with a dipole correction. Its k-mesh is 2×2 shifted for structures and 3×3 shifted for energies, which are extrapolated from a Gaussian smearing of 0.2 eV. Each energy had a search for lower electronic states. rev-vdW-DF2's also tested for a magnet, and the other methods have spin only where it found one. In a bond or a structure the slab's atoms are marked (s) and the layer's (l), and z is from the slab's highest atom under the layer alone. Atoms count as bonded within 1.22 times the sum of their covalent radii plus 0.1 Å, and hollows of different stacking aren't told apart. Wavenumbers are with the slab held still, so by the reduced mass the stretch of a bond to one of its atoms is too low, by up to about half where that atom is much the lighter. The layer is held still too, so the stretch of a heavy atom's bond to one of its light atoms can be several times too low. The layer's copies are spectators, and whatever the equation names is added to them. Every structure has that same count, which stay whole on the slab but are arranged anew, and its energy is taken against the layer alone, as its own search arranged it, which needn't be the lowest way. What is added can squeeze the spectators into the rest of a small cell, which can cost more than on a wide face at this coverage. Only a metal atom that is added, bare or in a complex, may bond to spectators, and not if one of its ligands is their like. Any other bond to one counts as another species, and so as another step. Whether such a layer would form, or last at a process's temperature, isn't tested here. Each reactant and product is at its lowest found, in a cell of its own with the whole layer. But Ru(acac)2(CO)2* was sought by landing the free molecule, so a lower form may lie behind a barrier. A path may pass through such a form, and the values still count from the given one.", "the_layer_alone_in_rev-vdW-DF2": {"copies_by_their_bonds": {"H to 3 Ru": 12}}, "search": "The learned potential PET-MAD began 18 scans and 40 guesses with the bonds half made, tried tops in 64 further arrangements of the spectators, and refined the lowest. DFT tried 3 of its lowest paths, and a lower one may exist. Moves between sites, of the spectators too, are taken to be faster than the step.", "known_errors": ["Against 15 barriers of small molecules on Ru, Rh, Ir and NiAl, derived from measurements (three are those of functionals that match molecular beams, one of them RPBE), the mean absolute error was 0.41 eV (46% of the mean size) in rev-vdW-DF2, 0.50 (55%) in r²SCAN+rVV10, 0.35 (39%) in optB88-vdW and 0.16 (18%) in RPBE. On average rev-vdW-DF2 put the 7 from the gas 0.56 eV (77%) too low, the 5 splittings on the surface 0.29 eV (31%) too low and the 3 recombinations 0.28 eV (22%) too high. In rev-vdW-DF2, 29 differences between them of over 0.2 eV (0.87 on average) were 58% off, and 86% had the right sign. So rev-vdW-DF2 missed our pass mark (0.2 eV and 25%, with differences under 50% off and 85% right in sign). RPBE met it. Trends between faces are barely tested. No measured case had a halogen, a precursor or a large ligand, or was on Mo or a silicide.", "In all 26 whole reactions that were checked against tabulated enthalpies (of metal halides, carbonyls and RuO₄), all four methods put the way from the gaseous precursor to the film too far uphill, by a mean 1.6 to 1.9 eV a molecule (47% to 57% of the mean size). Their spread doesn't show this error, and how it's shared among the steps is unknown.", "That check is of clean faces. Among spectators only two values were checked, water's binding among O on Ru and CO's barrier to burning among O on Rh (with 0.44 of a layer, against the measured 0.5), and the mean absolute error was 0.18 eV (20% of the mean size) in rev-vdW-DF2, 0.33 (37%) in r²SCAN+rVV10, 0.18 (21%) in optB88-vdW and 0.27 (30%) in RPBE. These are too few for a pass.", "A lower arrangement may exist. A fragment that is no step's reactant has seldom had such a start.", "Of 161 random states and tops on covered faces, a search twice as long from another seed found one lower by over 0.1 eV for 29 (18%), by 1.12 eV at most, and only a higher one for 25. It found one for 1 of the 2 that had none.", "In 14 random cases with no spin in the narrower cells, VASP's r²SCAN+rVV10 gave the saddles' heights over their two ends within 0.008 eV of this program's on average (1.0% of their mean size), and 0.04 eV at worst."], "outcome": "The top is a saddle that was converged on DFT's forces, with a negative curvature along its mode. DFT relaxations from its two sides gave the structures before and after it. Those could stop at 0.05 eV/Å, so either may be a shelf and no true minimum.", "top_above_the_reactants_eV": {"covered": {"rev-vdW-DF2": 0.15, "r²SCAN+rVV10": 0.05, "optB88-vdW": 0.22, "RPBE": 0.27, "range": "0.22 eV, 128% of their mean size (0.17 eV without RPBE)"}, "clean": {"rev-vdW-DF2": 0.04, "r²SCAN+rVV10": 0.05, "optB88-vdW": 0.07, "RPBE": 0.06}}, "top_above_the_free_molecule_eV": {"covered": {"rev-vdW-DF2": -2.43, "r²SCAN+rVV10": -3.19, "optB88-vdW": -2.34, "RPBE": 1.04, "range": "4.23 eV, 188% of their mean size (0.85 eV without RPBE)", "signs": "differ, but only by RPBE's"}, "clean": {"rev-vdW-DF2": -2.84, "r²SCAN+rVV10": -3.65, "optB88-vdW": -2.69, "RPBE": 0.58}}, "rise_of_the_top_from_the_clean_face_eV": {"rev-vdW-DF2": 0.41, "r²SCAN+rVV10": 0.46, "optB88-vdW": 0.35, "RPBE": 0.46, "range": "0.11 eV, 26% of their mean size (0.11 eV without RPBE)", "signs": "agree"}, "rates": {"about": "By transition-state theory, at kT/h over the highest in free energy of the top and the two sides, with no tunnelling, diffusion or count of equivalent paths. Where two fragments meet, a constant is per site, and is to be multiplied by both coverages. The adsorbate's atoms vibrate harmonically on a rigid slab, with imaginary modes and those under 50 cm⁻¹ raised to that, which understates the entropy of what is loosely bound. They leave out the layer's own vibrations and the entropy of its arrangements. The products apart have no energy here, so no rise to them is counted.", "°C": [200, 300, 400], "forward": {"rev-vdW-DF2_zero_point_change_to_the_top_eV": -0.13, "rev-vdW-DF2_prefactor_over_the_top_at_300_°C_per_s": "1.1e+13", "log10_rate_constant_per_s": {"rev-vdW-DF2": [12.7, 12.8, 12.9], "r²SCAN+rVV10": [13.0, 13.1, 13.1], "optB88-vdW": [12.0, 12.3, 12.4], "RPBE": [11.5, 11.8, 12.0], "range": [1.5, 1.3, 1.1], "range_without_RPBE": [1.0, 0.8, 0.7]}}, "from_the_gas": {"about": "Of an ideal gas that is trapped at every collision, and then either leaves or takes this step, on 15 sites a nm². It assumes a free way to where the path begins, which may be a ready hole in the layer, so the real chance may be orders of magnitude lower.", "collisions_per_site_and_s_at_10_Pa": [4300.0, 3900.0, 3600.0], "log10_chance_per_collision_if_the_way_in_is_free": {"rev-vdW-DF2": [0.0, 0.0, 0.0], "r²SCAN+rVV10": [0.0, 0.0, 0.0], "optB88-vdW": [0.0, 0.0, 0.0], "RPBE": [-18.3, -16.6, -15.3], "range": [18.3, 16.6, 15.3], "range_without_RPBE": [0.0, 0.0, 0.0]}}}, "in_rev-vdW-DF2": {"apart": {"Ru(acac)2(CO)2*": "Ru to 1 Ru; C to 1 Ru (×4); O to 1 Ru (×3)", "H*": "H to 3 Ru"}, "along_the_path": {"before": {"eV_against_the_top_on_the_structures_mesh": -0.05, "parting_C11–H13_Å": 1.18, "bonded": "Ru to 1 Ru; O to 1 Ru (×3); C to 1 Ru (×3); H to 1 Ru"}, "top": {"eV_against_the_top_on_the_structures_mesh": 0.0, "parting_C11–H13_Å": 1.41, "bonded": "Ru to 1 Ru; O to 1 Ru (×3); C to 1 Ru (×4); H to 1 Ru"}, "after": {"eV_against_the_top_on_the_structures_mesh": -0.53, "parting_C11–H13_Å": 2.29, "bonded": "Ru to 1 Ru; O to 1 Ru (×3); C to 1 Ru (×2); H to 3 Ru; C to 2 Ru"}}, "at_the_top": {"bonds_to_the_slab_Å": {"Ru1–Ru(s)": [2.92], "O7–Ru(s)": [2.13], "C8–Ru(s)": [2.21], "C10–Ru(s)": [2.43], "C11–Ru(s)": [2.3], "H13–Ru(s)": [1.72], "O15–Ru(s)": [2.08], "C32–Ru(s)": [1.91], "O33–Ru(s)": [2.35]}, "own_bonds_Å": {"C2–C6": 1.51, "Ru1–O7": 2.12, "C6–O7": 1.35, "C6–C8": 1.43, "C8–C10": 1.46, "C10–C11": 1.46, "C11–H13": 1.41, "Ru1–O15": 2.15, "C10–O15": 1.36, "C16–C20": 1.51, "Ru1–O21": 2.07, "C20–O21": 1.29, "C20–C22": 1.4, "C22–C24": 1.41, "C24–C25": 1.5, "Ru1–O29": 2.05, "C24–O29": 1.28, "Ru1–C30": 1.83, "C30–O31": 1.16, "Ru1–C32": 2.12, "C32–O33": 1.22}, "bader_charge_e": -0.93, "bader_charges_e": {"Ru1": 1.23, "C2": 0.02, "C6": 0.55, "O7": -1.06, "C8": -0.1, "C10": 0.5, "C11": -0.1, "O15": -1.07, "C16": 0.02, "C20": 0.73, "O21": -1.08, "C22": -0.05, "C24": 0.75, "C25": 0.02, "O29": -1.06, "C30": 0.95, "O31": -1.11, "C32": 0.59, "O33": -1.1}, "work_function_eV": {"the_layer_alone": 5.31, "with_it": 4.12}, "wavenumbers_cm-1": "712i 33 39 48 55 62 71 91 94 100 104 112 136 160 163 186 193 216 221 237 248 250 255 273 284 288 293 326 349 368 400 407 429 435 438 471 500 526 537 541 553 566 598 603 620 650 674 683 770 794 852 862 888 927 937 976 987 1001 1009 1015 1018 1074 1092 1114 1185 1218 1256 1268 1280 1335 1344 1347 1390 1396 1405 1412 1420 1421 1425 1437 1445 1511 1540 1551 1688 1976 2905 2938 2950 2981 2997 3005 3007 3040 3053 3054 3056 3058 3113", "to_the_nearest_spectators_Å": ["H5–H(l) 2.13", "O33–H(l) 2.67", "H26–H(l) 2.75"], "structure_Å": "Ru1 0.00 0.00 2.84; C2 4.08 0.38 3.07; H3 5.04 -0.13 2.92; H4 3.78 0.27 4.13; H5 4.18 1.45 2.87; C6 2.97 -0.24 2.27; O7 1.90 0.57 2.09; C8 2.93 -1.66 2.18; H9 3.79 -2.17 2.63; C10 1.74 -2.49 2.03; C11 1.78 -3.90 2.38; H12 0.86 -4.23 2.88; H13 1.75 -4.95 1.45; H14 2.69 -4.21 2.90; O15 0.51 -1.90 1.97; C16 1.88 -2.17 6.11; H17 2.10 -1.35 6.80; H18 2.80 -2.39 5.56; H19 1.58 -3.05 6.69; C20 0.81 -1.73 5.14; O21 1.16 -0.78 4.37; C22 -0.44 -2.37 5.15; H23 -0.57 -3.20 5.84; C24 -1.56 -2.00 4.38; C25 -2.83 -2.79 4.47; H26 -2.95 -3.37 3.54; H27 -2.83 -3.48 5.32; H28 -3.69 -2.11 4.53; O29 -1.63 -1.02 3.55; C30 -0.24 1.58 3.73; O31 -0.34 2.57 4.33; C32 -1.67 0.79 1.79; O33 -2.77 1.07 2.23; Ru(s) -0.74 0.76 0.12; Ru(s) 1.92 0.82 -0.02; Ru(s) 3.31 -1.53 0.01; Ru(s) 1.93 -3.92 0.08; Ru(s) 0.52 -1.60 -0.09; Ru(s) -3.49 0.83 0.00; H(l) 4.64 2.36 1.00; H(l) -4.91 -0.02 1.05; H(l) -3.50 -2.31 1.07"}}, "notes": ["In RPBE the reactant lies above the free molecule at this structure, so barriers and rates from that state mean little there."], "doubts": ["The barrier to getting through the layer from the gas has no estimate here, and may be what limits this step."], "run_times": ["a search for a fragment's layers with the learned potential PET-MAD (138 atoms): 2,236 s on 16 vCPUs (AMD EPYC).", "anneals by molecular dynamics, and relaxations with a learned potential, and not DFT (112 atoms): 96 s on one shared H100.", "relaxations with a learned potential, and not DFT (112 atoms): 1 s on one shared H100.", "rev-vdW-DF2 relaxation of a slab in our DFT code, 4 runs (112 atoms): 59 to 76 s each on 16 vCPUs (AMD EPYC).", "rev-vdW-DF2 single point on a slab in our DFT code, with a search for lower electronic states, 4 runs (112 to 145 atoms): 43 to 2,719 s each on 16 vCPUs (AMD EPYC, Intel Xeon).", "a search for a fragment's poses with the learned potential PET-MAD (133 atoms): 1,183 s on 16 vCPUs (AMD EPYC).", "a search for a step's saddles with the learned potential PET-MAD, 2 runs (133 to 145 atoms): 870 to 2,767 s each on 16 vCPUs (AMD EPYC, Intel Xeon).", "a search for a fragment's poses among spectators with the learned potential PET-MAD (145 atoms): 2,392 s on 16 vCPUs (Intel Xeon).", "rev-vdW-DF2 search for a saddle and its ends in our DFT code, with the learned potential PET-MAD choosing the steps (145 atoms): 2,889 s on 16 vCPUs (Intel Xeon).", "r²SCAN+rVV10 single point on a slab in our DFT code, with a search for lower electronic states, 2 runs (112 to 145 atoms): 320 to 457 s each on 16 vCPUs (AMD EPYC).", "optB88-vdW single point on a slab in our DFT code, with a search for lower electronic states, 2 runs (112 to 145 atoms): 93 to 459 s each on 16 vCPUs (AMD EPYC, Intel Xeon).", "RPBE single point on a slab in our DFT code, with a search for lower electronic states, 2 runs (112 to 145 atoms): 63 to 153 s each on 16 vCPUs (AMD EPYC, Intel Xeon).", "rev-vdW-DF2 force constants of an adsorbate by finite differences in our DFT code, 6 runs (145 atoms): 1,138 to 4,724 s each on 16 vCPUs (AMD EPYC, Intel Xeon)."]}